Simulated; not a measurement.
{"formula": "Sc5Ag3", "space_group": "P6_3/mcm", "property": "relaxed structure and formation energy", "method": {"name": "r²SCAN", "program": "dft", "known_error": "On alloys and other crystals with few anions or none in our tests, it missed measured formation enthalpies by 0.05 eV per atom and volumes by 1.5% on average. Its competing phases and elements may have used any of our builds. Put on one zero, their energies agreed within 0.13 meV per atom in nine of ten, but about one magnetic run in fifty ended in another state."}, "notes": ["A learned potential took the relaxation's first steps, and DFT finished it. No distortion of lower symmetry was looked for, except any that an order of spins or orbitals brings, so the crystal may be unstable against one.", "The hull is built from a list of measured and predicted phases of these elements, in the same method. Most of those were relaxed by a learned potential and then loosely by DFT, which in a few left the potential's cell as it was.", "In our tests the cohesive energies of 22 transition metals missed by 0.4 eV per atom on average, and a compound carries its elements' errors in proportion.", "The states at the Fermi level are averaged over about 0.1 eV.", "A label such as Sc1 counts that element's sites, in the structure's order.", "The formation energy is relative to hcp Sc (ferromagnetic in r²SCAN, unlike the real metal; the moments lower that metal by about 40 meV per Sc atom) and fcc Ag."], "structure": {"cell": {"a": 8.389, "c": 5.605}, "sites": [["Sc", "4d", "1/3", "2/3", 0], ["Sc", "6g", 0.2384, 0, 0.25], ["Ag", "6g", 0.5983, 0, 0.25]], "relaxed_in": "r²SCAN", "before_relaxation": {"source": "a calculated one from the Alexandria database", "space_group": "P6_3/mcm", "cell": {"a": 8.42, "c": 5.627}, "sites": [["Sc", "4d", "1/3", "2/3", 0], ["Sc", "6g", 0.2356, 0, 0.25], ["Ag", "6g", 0.5985, 0, 0.25]]}}, "values": {"formation_energy_eV_per_atom": -0.143, "energy_above_hull_meV_per_atom": 70, "cohesive_energy_eV_per_atom": 3.74, "band_gap_eV": 0.0, "states_at_fermi_level_per_eV_per_atom": 1.31, "unenhanced_sommerfeld_coefficient_mJ_per_K2_per_mol_of_atoms": 3.09, "density_g_per_cm3": 5.33, "volume_Å3_per_atom": 21.35, "magnetic_order": "none", "dimensions_of_bonding": 3, "is_polar": false, "nearest_neighbours_Å": {"Sc–Sc": 2.8, "Sc–Ag": 2.92}, "neighbours": {"Sc1": "8 Sc (2 at 2.80 and 6 at 3.56 Å) and 6 Ag at 2.92 Å", "Sc2": "5 Ag (2 at 2.94, 1 at 3.02 and 2 at 3.12 Å) and 10 Sc (4 at 3.44, 2 at 3.46 and 4 at 3.56 Å)", "Ag": "9 Sc at 2.92 to 3.12 Å and 2 Ag at 3.25 Å"}, "lowest_mixture_of_other_formulas": [{"formula": "Sc2Ag", "space_group": "Fd-3m", "share_of_atoms": 0.75, "formation_energy_eV_per_atom": -0.195, "structure_is_from": "Alexandria"}, {"formula": "ScAg", "space_group": "Pm-3m", "share_of_atoms": 0.25, "formation_energy_eV_per_atom": -0.266, "structure_is_from": "the Materials Project"}], "energy_above_that_mixture_meV_per_atom": 70}, "notes_on_the_results": {"notes": ["Another structure of this formula, one from Alexandria in space group P4/mmm, lies 45 meV per atom below the crystal. That structure has a formation energy of −0.188 eV per atom and 21.2 Å³ per atom, and is listed with 8 atoms in its primitive cell. On its own mesh of k-points, that structure's gap is zero in r²SCAN.", "No lower state came from starting with parallel or opposed spins. The first, coarse run had moments, which died in the relaxation."]}, "run_times": {"relaxation_and_ground_state": ["The learned potential PET-MAD, first guess at the structure, which DFT may not use (16 atoms): 10 s on 4 vCPUs (AMD EPYC).", "r²SCAN single point, 3 runs (16 atoms): from 28 s (175 k-points, light settings) to 70 s (36 k-points, spin-polarised) on 4 vCPUs (Intel Xeon), summing to 2.6 min.", "r²SCAN single point, 15 runs (16 atoms, 175 k-points, spin-polarised, light settings): 11 to 77 s each on 16 vCPUs (Intel Xeon), summing to 9.2 min.", "r²SCAN relaxation (16 atoms, 175 k-points, spin-polarised, 5 steps): 46 s on 16 vCPUs (Intel Xeon).", "r²SCAN single point with band energies (16 atoms, 175 k-points, bands at 78 k-points): 14 s on 16 vCPUs (Intel Xeon).", "Together these used 2.9 vCPU-hours."]}}